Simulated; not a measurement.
{"formula": "HgIn2Te4", "space_group": "I-42m", "property": "relaxed structure and ground state", "method": {"name": "PBEsol", "program": "dft", "in_general": "The crystal is relaxed with density functional theory in a plane-wave PAW code, using PBEsol, a GGA functional, with spin. DFT starts from a learned potential's guess (PET-MAD or PET-OMat) where that lies near the starting structure, and from the starting structure too where the guess goes far. A few collinear magnetic orders are tried wherever a moment survives, and the relaxation keeps the starting symmetry unless such an order lowers it. All this is at 0 K, for perfectly ordered crystals, without zero-point energy, spin–orbit coupling, a Hubbard U or long-range dispersion forces.", "caveats": ["Spin–orbit coupling, which is left out, may narrow or close this gap. In our tests on 257 tellurides, pooled over methods from PBE and r²SCAN to hybrids and G₀W₀, it took 0.2 eV off the gap in the median, and up to 0.6.", "Two orderings of Hg and In have been reported. This is the one in I-42m, and the one in I-4 is calculated apart."]}, "structure": {"cell": {"a": 6.179, "c": 12.544}, "sites": [["Hg", "2a", 0, 0, 0], ["In", "4d", 0, 0.5, 0.25], ["Te", "8i", 0.2828, 0.2828, 0.1107]], "relaxed_in": "PBEsol", "starting_structure": "a guess, made by ordering Hg and In as in a defect stannite, in the cell of an entry of the Crystallography Open Database", "before_relaxation": {"space_group": "I-42m", "cell": {"a": 6.186, "c": 12.37}, "sites": [["Hg", "2a", 0, 0, 0], ["In", "4d", 0, 0.5, 0.25], ["Te", "8i", 0.273, 0.273, 0.113]]}}, "values": {"volume_Å3_per_atom": 34.21, "density_g_per_cm3": 6.52, "formation_energy_eV_per_atom": -0.257, "band_gap_eV": 0.4, "least_direct_gap_eV": 0.4, "magnetic_order": "none"}, "notes_on_the_results": {"notes": ["Relaxed HgIn₂Te₄: space group I-42m, 7 atoms in the primitive cell, 34.21 Å³ per atom, 6.52 g/cm³", "Neighbours: Hg has 4 Te at 2.84 Å [HgTe₄ tetrahedron, angles 104 to 121°]. In has 4 Te at 2.81 Å [InTe₄ tetrahedron, angles 103 to 113°]. Te has 2 In at 2.81 Å and 1 Hg at 2.84 Å.", "Formation energy: −0.257 eV per atom, from solid Hg (space group R-3m), tetragonal In (space group I4/mmm) and trigonal Te (space group P3_121).", "Magnetism: no moments survive from a start with parallel spins.", "Band gap (PBEsol): 0.40 eV, direct, at Γ. Spin–orbit coupling, which is left out, may narrow or close this gap. In our tests on 257 tellurides, pooled over methods from PBE and r²SCAN to hybrids and G₀W₀, it took 0.2 eV off the gap in the median, and up to 0.6."]}, "run_times": {"this_calculation": ["The learned potential PET-MAD, first guess at the structure, which DFT may not use (7 atoms): 16 s on 4 vCPUs (AMD EPYC).", "PBEsol single point, 5 runs (7 atoms): from 4 s (75 k-points, spin-polarised, light settings) to 29 s (36 k-points, spin-polarised) on 4 vCPUs, summing to 66 s.", "PBEsol relaxation (7 atoms, 75 k-points, 8 steps): 52 s on 4 vCPUs (Intel Xeon).", "PBEsol single point with band energies, 4 runs (7 atoms, 5×5×5 k-mesh): from 7 s (bands at 10 k-points) to 15 s (bands at 61 k-points) on 4 vCPUs (AMD EPYC), summing to 36 s.", "Together these used 11 vCPU-minutes."]}}